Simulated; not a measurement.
{"series": "Core levels after adsorption of compounds of Al on amorphous HfO₂ with 6.7 OH per nm²", "what_changes": "the ligands", "about": "These values are gathered from the members' own records, and the series may have further members that aren't given here. A pair of members is compared in the methods that have both. The methods disagree on it if two put it in opposite orders, each by more than any stated margin, and it's otherwise too close to tell if one is within that margin. Signs are counted likewise. A percentage is null where the mean size is within the margin. Agreement between methods doesn't show that they're right.", "quantities": [{"quantity": "Al 2p3/2 binding energy from the clean face's vacuum level, in eV", "methods_and_checks": ["Plane-wave PAW DFT in VASP 6.6.1, as the difference of total energies with and without a core hole, corrected on a surface for the hole's periodic images. Each functional takes the same structure, which r²SCAN+rVV10 in our DFT code relaxed, mostly from a learned potential's proposal. Each element's binding energies are tied to one measured line, so the functionals' agreement on their size shows little, and it's their changes between members that test them. The runs have a frozen core, and on our test molecules r²SCAN's 2p shifts of Al, Si, P and S were on average 6 to 7% larger than all-electron PySCF's, by up to 0.6 eV, and some metals' were off by as large a share or more. A small shift whose initial- and final-state parts nearly cancel can be off by a larger one. A member with unlike atoms of an element gives the sort that its note names. Unless the quantity names an element, that atom can be of another element from one member to the next, as the one that binds comes first. Outside metals each face has its own zero, its vacuum level, so a change of binding energy between faces includes that of their potentials, and spectra wouldn't show it as it stands. Members can differ in their site and coverage, and their own records have the known errors."], "members": [{"member": "AlCl3", "note": "2p3/2 of Al in AlCl3, bonded to 3 Cl, and to O of the surface; its sort is unchecked against measurements", "r²SCAN": 79.52, "HSE06": 79.5, "PBEsol": 79.25}, {"member": "AlMeCl2", "note": "2p3/2 of Al in AlMeCl2, bonded to C and 2 Cl, and to 2 O of the surface; its own record has a doubt; its sort is unchecked against measurements", "r²SCAN": 78.55, "HSE06": 78.55, "PBEsol": 78.35}, {"member": "AlHMe2", "note": "2p3/2 of Al in AlHMe2, bonded to H and 2 C, and to O of the surface; its sort is unchecked against measurements", "r²SCAN": 77.0, "HSE06": 76.97, "PBEsol": 76.92}, {"member": "AlMe2Cl", "note": "2p3/2 of Al in AlMe2Cl, bonded to 2 C and Cl, and to O of the surface; its sort is unchecked against measurements", "r²SCAN": 77.48, "HSE06": 77.43, "PBEsol": 77.34}, {"member": "AlMe3", "note": "2p3/2 of Al in AlMe3, bonded to 3 C, and to O of the surface; its sort is unchecked against measurements", "r²SCAN": 77.16, "HSE06": 77.14, "PBEsol": 77.06}, {"member": "AlMe2(OiPr)", "note": "2p3/2 of Al in AlMe2(OiPr), bonded to O and 2 C, and to O of the surface; its sort is unchecked against measurements", "r²SCAN": 77.43, "HSE06": 77.38, "PBEsol": 77.3}, {"member": "AlEt3", "note": "2p3/2 of Al in AlEt3, bonded to 3 C, and to O of the surface; its sort is unchecked against measurements", "r²SCAN": 76.24, "HSE06": 76.18, "PBEsol": 76.16}, {"member": "Al(NMe2)3", "note": "2p3/2 of Al in Al(NMe2)3, bonded to 3 N, and to O of the surface; its sort is unchecked against measurements", "r²SCAN": 78.11, "HSE06": 78.09, "PBEsol": 77.92}], "agreement": {"margin": 0.1, "all methods": {"on_each_member's_sign": {"agree": 8, "disagree": 0}, "on_each_pair's_order": {"agree": 27, "disagree": 0, "too_close_to_tell": 1}}, "HSE06 against r²SCAN": {"on_each_member's_sign": {"agree": 8, "disagree": 0}, "on_each_pair's_order": {"agree": 27, "disagree": 0, "too_close_to_tell": 1}, "mean_difference": -0.0312, "mean_absolute_difference_as_percent_of_the_mean_size": 0.0, "mean_absolute_difference_in_changes_between_members_as_percent_of_their_mean_size": 2.0}, "PBEsol against r²SCAN": {"on_each_member's_sign": {"agree": 8, "disagree": 0}, "on_each_pair's_order": {"agree": 27, "disagree": 0, "too_close_to_tell": 1}, "mean_difference": -0.149, "mean_absolute_difference_as_percent_of_the_mean_size": 0.2, "mean_absolute_difference_in_changes_between_members_as_percent_of_their_mean_size": 6.6}}}, {"quantity": "shift of the named atom's line from the free molecule's, in eV", "methods_and_checks": ["Plane-wave PAW DFT in VASP 6.6.1, as the difference of total energies with and without a core hole, corrected on a surface for the hole's periodic images. Each functional takes the same structure, which r²SCAN+rVV10 in our DFT code relaxed, mostly from a learned potential's proposal. Each element's binding energies are tied to one measured line, so the functionals' agreement on their size shows little, and it's their changes between members that test them. The runs have a frozen core, and on our test molecules r²SCAN's 2p shifts of Al, Si, P and S were on average 6 to 7% larger than all-electron PySCF's, by up to 0.6 eV, and some metals' were off by as large a share or more. A small shift whose initial- and final-state parts nearly cancel can be off by a larger one. A member with unlike atoms of an element gives the sort that its note names. Unless the quantity names an element, that atom can be of another element from one member to the next, as the one that binds comes first. Outside metals each face has its own zero, its vacuum level, so a change of binding energy between faces includes that of their potentials, and spectra wouldn't show it as it stands. Members can differ in their site and coverage, and their own records have the known errors."], "members": [{"member": "AlCl3", "note": "2p3/2 of Al in AlCl3, bonded to 3 Cl, and to O of the surface; counted from free AlCl3's Al bonded to 3 Cl; its sort is unchecked against measurements", "r²SCAN": -3.12, "HSE06": -3.14, "PBEsol": -3.16}, {"member": "AlMeCl2", "note": "2p3/2 of Al in AlMeCl2, bonded to C and 2 Cl, and to 2 O of the surface; counted from free AlMeCl2's Al bonded to C and 2 Cl; its own record has a doubt; its sort is unchecked against measurements", "r²SCAN": -2.99, "HSE06": -2.99, "PBEsol": -3.04}, {"member": "AlHMe2", "note": "2p3/2 of Al in AlHMe2, bonded to H and 2 C, and to O of the surface; counted from free AlHMe2's Al bonded to H and 2 C; its sort is unchecked against measurements", "r²SCAN": -2.8, "HSE06": -2.79, "PBEsol": -2.85}, {"member": "AlMe2Cl", "note": "2p3/2 of Al in AlMe2Cl, bonded to 2 C and Cl, and to O of the surface; counted from free AlMe2Cl's Al bonded to 2 C and Cl; its sort is unchecked against measurements", "r²SCAN": -2.98, "HSE06": -3.0, "PBEsol": -3.02}, {"member": "AlMe3", "note": "2p3/2 of Al in AlMe3, bonded to 3 C, and to O of the surface; counted from free AlMe3's Al bonded to 3 C; its sort is unchecked against measurements", "r²SCAN": -2.18, "HSE06": -2.16, "PBEsol": -2.26}, {"member": "AlMe2(OiPr)", "note": "2p3/2 of Al in AlMe2(OiPr), bonded to O and 2 C, and to O of the surface; counted from free AlMe2(OiPr)'s Al bonded to O and 2 C; its sort is unchecked against measurements", "r²SCAN": -2.01, "HSE06": -2.05, "PBEsol": -2.07}, {"member": "AlEt3", "note": "2p3/2 of Al in AlEt3, bonded to 3 C, and to O of the surface; counted from free AlEt3's Al bonded to 3 C; its sort is unchecked against measurements", "r²SCAN": -2.67, "HSE06": -2.7, "PBEsol": -2.72}, {"member": "Al(NMe2)3", "note": "2p3/2 of Al in Al(NMe2)3, bonded to 3 N, and to O of the surface; counted from free Al(NMe2)3's Al bonded to 3 N; its sort is unchecked against measurements", "r²SCAN": -0.56, "HSE06": -0.6, "PBEsol": -0.64}], "agreement": {"margin": 0.1, "all methods": {"on_each_member's_sign": {"agree": 8, "disagree": 0}, "on_each_pair's_order": {"agree": 26, "disagree": 0, "too_close_to_tell": 2}}, "HSE06 against r²SCAN": {"on_each_member's_sign": {"agree": 8, "disagree": 0}, "on_each_pair's_order": {"agree": 26, "disagree": 0, "too_close_to_tell": 2}, "mean_difference": -0.015, "mean_absolute_difference_as_percent_of_the_mean_size": 0.9, "mean_absolute_difference_in_changes_between_members_as_percent_of_their_mean_size": 3.0}, "PBEsol against r²SCAN": {"on_each_member's_sign": {"agree": 8, "disagree": 0}, "on_each_pair's_order": {"agree": 27, "disagree": 0, "too_close_to_tell": 1}, "mean_difference": -0.0563, "mean_absolute_difference_as_percent_of_the_mean_size": 2.3, "mean_absolute_difference_in_changes_between_members_as_percent_of_their_mean_size": 2.0}}}, {"quantity": "Cl 2p3/2 binding energy from the clean face's vacuum level, in eV", "methods_and_checks": ["Plane-wave PAW DFT in VASP 6.6.1, as the difference of total energies with and without a core hole, corrected on a surface for the hole's periodic images. Each functional takes the same structure, which r²SCAN+rVV10 in our DFT code relaxed, mostly from a learned potential's proposal. Each element's binding energies are tied to one measured line, so the functionals' agreement on their size shows little, and it's their changes between members that test them. The runs have a frozen core, and on our test molecules r²SCAN's 2p shifts of Al, Si, P and S were on average 6 to 7% larger than all-electron PySCF's, by up to 0.6 eV, and some metals' were off by as large a share or more. A small shift whose initial- and final-state parts nearly cancel can be off by a larger one. A member with unlike atoms of an element gives the sort that its note names. Unless the quantity names an element, that atom can be of another element from one member to the next, as the one that binds comes first. Outside metals each face has its own zero, its vacuum level, so a change of binding energy between faces includes that of their potentials, and spectra wouldn't show it as it stands. Members can differ in their site and coverage, and their own records have the known errors."], "members": [{"member": "AlCl3", "note": "2p3/2 of Cl in AlCl3, bonded to Al, and to Hf of the surface; its sort is unchecked against measurements", "r²SCAN": 203.77, "HSE06": 203.77, "PBEsol": 203.72}, {"member": "AlMeCl2", "note": "2p3/2 of Cl in AlMeCl2, bonded to Al, and to Hf of the surface; its own record has a doubt; its sort is unchecked against measurements", "r²SCAN": 202.5, "HSE06": 202.51, "PBEsol": 202.54}, {"member": "AlMe2Cl", "note": "2p3/2 of Cl in AlMe2Cl, bonded to Al; its sort is unchecked against measurements", "r²SCAN": 203.16, "HSE06": 203.13, "PBEsol": 203.17}], "agreement": {"margin": 0.1, "all methods": {"on_each_member's_sign": {"agree": 3, "disagree": 0}, "on_each_pair's_order": {"agree": 3, "disagree": 0}}, "HSE06 against r²SCAN": {"on_each_member's_sign": {"agree": 3, "disagree": 0}, "on_each_pair's_order": {"agree": 3, "disagree": 0}, "mean_difference": -0.00667, "mean_absolute_difference_as_percent_of_the_mean_size": 0.0, "mean_absolute_difference_in_changes_between_members_as_percent_of_their_mean_size": 3.1}, "PBEsol against r²SCAN": {"on_each_member's_sign": {"agree": 3, "disagree": 0}, "on_each_pair's_order": {"agree": 3, "disagree": 0}, "mean_difference": 0.0, "mean_absolute_difference_as_percent_of_the_mean_size": 0.0, "mean_absolute_difference_in_changes_between_members_as_percent_of_their_mean_size": 7.1}}}, {"quantity": "shift from the substrate's own line, of a surface atom that the species has changed, in eV", "methods_and_checks": ["Plane-wave PAW DFT in VASP 6.6.1, as the difference of total energies with and without a core hole, corrected on a surface for the hole's periodic images. Each functional takes the same structure, which r²SCAN+rVV10 in our DFT code relaxed, mostly from a learned potential's proposal. Each element's binding energies are tied to one measured line, so the functionals' agreement on their size shows little, and it's their changes between members that test them. The runs have a frozen core, and on our test molecules r²SCAN's 2p shifts of Al, Si, P and S were on average 6 to 7% larger than all-electron PySCF's, by up to 0.6 eV, and some metals' were off by as large a share or more. A small shift whose initial- and final-state parts nearly cancel can be off by a larger one. A member with unlike atoms of an element gives the sort that its note names. Unless the quantity names an element, that atom can be of another element from one member to the next, as the one that binds comes first. Outside metals each face has its own zero, its vacuum level, so a change of binding energy between faces includes that of their potentials, and spectra wouldn't show it as it stands. Members can differ in their site and coverage, and their own records have the known errors."], "members": [{"member": "AlCl3", "note": "4f7/2 of surface Hf bonded to 6 O, and to Cl of the species; its sort is unchecked against measurements", "r²SCAN": 0.33, "HSE06": 0.35, "PBEsol": 0.31}, {"member": "AlMeCl2", "note": "4f7/2 of surface Hf bonded to 6 O, and to Cl of the species; its own record has a doubt; its sort is unchecked against measurements", "r²SCAN": 0.5, "HSE06": 0.53, "PBEsol": 0.44}, {"member": "AlHMe2", "note": "1s of surface O bonded to 3 Hf, and to Al of the species; its sort is unchecked against measurements", "r²SCAN": 0.76, "HSE06": 0.75, "PBEsol": 0.68}, {"member": "AlMe2Cl", "note": "1s of surface O bonded to H and Hf, and to Al of the species; its sort is unchecked against measurements", "r²SCAN": 1.82, "HSE06": 1.8, "PBEsol": 1.62}, {"member": "AlMe3", "note": "4f7/2 of surface Hf bonded to 6 O, and to C of the species; its sort is unchecked against measurements", "r²SCAN": 0.87, "HSE06": 0.93, "PBEsol": 0.76}, {"member": "AlMe2(OiPr)", "note": "4f7/2 of surface Hf bonded to 6 O, and to O of the species; its sort is unchecked against measurements", "r²SCAN": 0.33, "HSE06": 0.35, "PBEsol": 0.29}, {"member": "AlEt3", "note": "1s of surface O bonded to H and Hf, and to Al of the species; its sort is unchecked against measurements", "r²SCAN": 1.65, "HSE06": 1.61, "PBEsol": 1.45}, {"member": "Al(NMe2)3", "note": "4f7/2 of surface Hf bonded to 6 O, and to N of the species; its sort is unchecked against measurements", "r²SCAN": 0.37, "HSE06": 0.41, "PBEsol": 0.32}], "agreement": {"margin": 0.1, "all methods": {"on_each_member's_sign": {"agree": 8, "disagree": 0}, "on_each_pair's_order": {"agree": 24, "disagree": 0, "too_close_to_tell": 4}}, "HSE06 against r²SCAN": {"on_each_member's_sign": {"agree": 8, "disagree": 0}, "on_each_pair's_order": {"agree": 25, "disagree": 0, "too_close_to_tell": 3}, "mean_difference": 0.0125, "mean_absolute_difference_as_percent_of_the_mean_size": 3.6, "mean_absolute_difference_in_changes_between_members_as_percent_of_their_mean_size": 6.0}, "PBEsol against r²SCAN": {"on_each_member's_sign": {"agree": 8, "disagree": 0}, "on_each_pair's_order": {"agree": 24, "disagree": 0, "too_close_to_tell": 4}, "mean_difference": -0.095, "mean_absolute_difference_as_percent_of_the_mean_size": 11.5, "mean_absolute_difference_in_changes_between_members_as_percent_of_their_mean_size": 12.0}}}, {"quantity": "C 1s binding energy from the clean face's vacuum level, in eV", "methods_and_checks": ["Plane-wave PAW DFT in VASP 6.6.1, as the difference of total energies with and without a core hole, corrected on a surface for the hole's periodic images. Each functional takes the same structure, which r²SCAN+rVV10 in our DFT code relaxed, mostly from a learned potential's proposal. Each element's binding energies are tied to one measured line, so the functionals' agreement on their size shows little, and it's their changes between members that test them. The runs have a frozen core, and on our test molecules r²SCAN's 2p shifts of Al, Si, P and S were on average 6 to 7% larger than all-electron PySCF's, by up to 0.6 eV, and some metals' were off by as large a share or more. A small shift whose initial- and final-state parts nearly cancel can be off by a larger one. A member with unlike atoms of an element gives the sort that its note names. Unless the quantity names an element, that atom can be of another element from one member to the next, as the one that binds comes first. Outside metals each face has its own zero, its vacuum level, so a change of binding energy between faces includes that of their potentials, and spectra wouldn't show it as it stands. Members can differ in their site and coverage, and their own records have the known errors."], "members": [{"member": "AlMeCl2", "note": "1s of C in AlMeCl2, bonded to 3 H and Al; its own record has a doubt; its sort is unchecked against measurements", "r²SCAN": 287.51, "HSE06": 287.59, "PBEsol": 287.62}, {"member": "AlHMe2", "note": "1s of C in AlHMe2, bonded to 3 H and Al; its sort is unchecked against measurements", "r²SCAN": 287.71, "HSE06": 287.75, "PBEsol": 287.79}, {"member": "AlMe2Cl", "note": "1s of C in AlMe2Cl, bonded to 3 H and Al; the mean of 1 at 287.45 and 1 at 287.54 in r²SCAN; its sort is unchecked against measurements", "r²SCAN": 287.49, "HSE06": 287.54, "PBEsol": 287.56}, {"member": "AlMe3", "note": "1s of C in AlMe3, bonded to 3 H and Al, and to Hf of the surface; its sort is unchecked against measurements", "r²SCAN": 288.35, "HSE06": 288.43, "PBEsol": 288.4}, {"member": "AlMe2(OiPr)", "note": "1s of C in AlMe2(OiPr), bonded to H, O and 2 C; its sort is unchecked against measurements", "r²SCAN": 290.79, "HSE06": 290.86, "PBEsol": 290.75}, {"member": "AlEt3", "note": "1s of C in AlEt3, bonded to 2 H, C and Al; its sort is unchecked against measurements", "r²SCAN": 287.45, "HSE06": 287.49, "PBEsol": 287.56}, {"member": "Al(NMe2)3", "note": "1s of C in Al(NMe2)3, bonded to 3 H and N; its sort is unchecked against measurements", "r²SCAN": 289.97, "HSE06": 290.01, "PBEsol": 289.88}], "agreement": {"margin": 0.1, "all methods": {"on_each_member's_sign": {"agree": 7, "disagree": 0}, "on_each_pair's_order": {"agree": 18, "disagree": 0, "too_close_to_tell": 3}}, "HSE06 against r²SCAN": {"on_each_member's_sign": {"agree": 7, "disagree": 0}, "on_each_pair's_order": {"agree": 18, "disagree": 0, "too_close_to_tell": 3}, "mean_difference": 0.0571, "mean_absolute_difference_as_percent_of_the_mean_size": 0.0, "mean_absolute_difference_in_changes_between_members_as_percent_of_their_mean_size": 1.5}, "PBEsol against r²SCAN": {"on_each_member's_sign": {"agree": 7, "disagree": 0}, "on_each_pair's_order": {"agree": 18, "disagree": 0, "too_close_to_tell": 3}, "mean_difference": 0.0414, "mean_absolute_difference_as_percent_of_the_mean_size": 0.0, "mean_absolute_difference_in_changes_between_members_as_percent_of_their_mean_size": 5.9}}}]}